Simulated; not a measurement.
{"formula": "CrP4", "space_group": "C2/c", "property": "the elastic constants, and the bulk, shear and Young's moduli, in HSE06", "method": {"name": "small strains in HSE06, starting from the crystal as relaxed in HSE06", "program": "dft", "run_in": "HSE06", "as_run": ["The DFT code strained the relaxed crystal in HSE06. Its stresses aren't corrected for its coarse k-mesh, since we make no such correction for a magnetic insulator."], "by_quantity": ["bulk modulus: HSE06, Hill's mean"], "in_general": "The crystal is relaxed in HSE06, with D3 dispersion if its ground state is in HSE06+D3 or has layers, chains or molecules, and strained slightly along each independent direction, in its magnetic order. Each cell's atoms are relaxed on a coarse k-mesh, and r²SCAN's change of stress on a fine one corrects for that, except in magnetic, correlated or nearly gapless insulators. The moduli are Hill's means at 0 K. The DFT code relaxes the crystal and each strained cell's atoms, and gives the stresses. Our own scripts combine them and fit the constants."}, "notes": ["The DFT code strained the relaxed crystal in HSE06. Its stresses aren't corrected for its coarse k-mesh, since we make no such correction for a magnetic insulator."], "values": {"bulk_modulus_in_HSE06_in_GPa": 102, "shear_modulus_in_HSE06_in_GPa": 82, "Young's_modulus_in_HSE06_in_GPa": 195}, "structure": {"cell": {"a": 5.175, "b": 10.887, "c": 5.992, "beta": 111.7}, "sites": [["Cr", "4e", 0, 0.074, 0.25], ["P", "8f", 0.2269, 0.2691, 0.8128], ["P", "8f", 0.2275, 0.4179, 0.3166]], "relaxed_in": "HSE06", "starting_structure": "a calculated one from the Materials Project"}, "notes_on_the_results": {"notes": ["Elastic constants in GPa (atoms relaxed under strains of about 1%, x along a and y in the plane of a and b): C₁₁ = 295, C₁₂ = 67.1, C₁₃ = 27.5, C₂₂ = 254, C₂₃ = 5.8, C₃₃ = 215, C₄₄ = 36.5, C₅₅ = 68.3, C₆₆ = 142, C₁₅ = 15.4, C₂₅ = 3.7, C₃₅ = 35.0, C₄₆ = 8.9.", "A polycrystal, by Hill's mean: bulk modulus 102 GPa, shear modulus 82.4 GPa, Young's modulus 195 GPa, Poisson's ratio 0.18."]}, "run_times": {"this_calculation": ["HSE06 relaxation in a fixed cell for the elastic constants, 9 runs (20 atoms, 24 k-points, spin-polarised): from 45 s (3 steps) to 2.3 min (4 steps) on 16 vCPUs, summing to 12 min."]}}